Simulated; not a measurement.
{"formula": "MgCdTe2", "space_group": "I-42d", "property": "point defect", "of": {"defect": "Mg on Cd's site"}, "method": {"name": "r²SCAN+rVV10 supercell at one k-point, searched from several starting structures in PBEsol, corrected for its size, and set against HSE06's band edges", "program": "VASP 6.6.1, with our DFT code for the band edges and the permittivity, and pydefect 0.10.1 for the correction", "known_error": "This sort of defect wasn't checked systematically, but donors' levels deeper than 0.1 eV were 0.4 eV from measured ones on average, and anion vacancies' 0.6 eV; formation energies were 0.5 eV off for Schottky and Frenkel pairs, nearly all in halides, and a like calculation of neutral oxygen vacancies was 0.8 eV off."}, "notes": ["Charges from +2 to −2 were calculated, in a supercell of 48 atoms whose images lie 12.1 Å apart. There, at one mean-value k-point, away from Γ, VASP relaxed 14 defect structures with PBEsol, and then, with r²SCAN+rVV10, the best at each charge that the defect held. A relaxation stops, often at its first step in the second functional, once it is predicted to gain under 4 meV more in the first or 8 meV in the second, and that gain is counted. One that runs out of steps may have up to 50 meV left. The size correction (after Kumagai and Oba) uses a static permittivity of 8.6 to 8.7 by axis.", "The remaining notes are on the crystal's structure and ground state.", "The gap in r²SCAN+rVV10 is typically 20 to 30% too narrow, by our tests.", "With spin–orbit coupling a gap in r²SCAN+rVV10 is usually too narrow, so it needn't be nearer the real one than the gap without."], "values": {"host_band_gap_eV": 2.45, "stable_charges": [0], "transition_levels": [], "formation_energy_with_fermi_level_at_valence_band_top_eV": {"+2": 0.97, "0": -0.01}, "formation_energy_with_fermi_level_in_mid_gap_eV": -0.01, "growth_for_these_energies": {"favours_the_defect": "most", "chemical_potentials_from_elements_at_0_K_eV": {"Mg": -1.02, "Cd": 0.0}, "in_equilibrium_with": ["solid MgTe from the Materials Project"]}}, "structure": {"cell": {"a": 6.471, "c": 12.977}, "sites": [["Mg", "4a", 0, 0, 0], ["Cd", "4b", 0, 0, 0.5], ["Te", "8d", 0.2441, 0.25, 0.125]], "relaxed_in": "r²SCAN+rVV10", "starting_structure": "a calculated one from the Materials Project"}, "ground_state": {"method": "r²SCAN+rVV10", "program": "our DFT code", "energy_above_hull_meV_per_atom": 3, "magnetic_order": "none"}, "notes_on_the_results": {"notes": ["Aligned by the mean electrostatic potential, HSE06's valence-band top lies 0.25 eV below r²SCAN+rVV10's, and its conduction-band bottom 0.09 eV above r²SCAN+rVV10's, whose gap is 2.11 eV with the supercell's settings. These values leave out spin–orbit coupling, which narrows the ground state's gap by 0.26 eV. Unless it is said below, a deep level stays put while those edges move, so its depth changes by that edge's shift.", "The defect is neutral at every Fermi level, with no level in the gap. No positive state was found to be stable in the gap (though the crossing (+2/0) lies only 0.49 eV inside the valence band).", "At a charge of 0, it has 4 Te at 2.80 Å, where Cd had 4 Te at 2.83 Å.", "These energies put the crystal 3 meV per atom above its competing phases of other formulas, which is within the functional's error, so it is taken as level with them, which narrows the chemical potentials' range or fixes them.", "When neutral it costs about nothing, so it mixes freely with the host.", "An electron that might trap itself beside it wasn't sought. Places off the site weren't searched at a charge of 0, and so small an ion may lie lower at one. Only the nearest neighbours are listed, so longer bonds may be left out. HSE06 often makes so wide a gap too narrow, by a few tenths of an eV or, in the widest, by over 2 eV, so levels may lie further from one edge or both than is given, and one just inside the true gap may be missed. The edges' error also passes into the formation energies of charged states, and of those with a shallow or localised carrier."]}, "run_times": {"this_property": ["Our DFT code, r²SCAN single point, 2 runs (8 atoms): 8 s (32 k-points) and 11 s (147 k-points) on 4 vCPUs (AMD EPYC).", "Our DFT code, r²SCAN single point with band energies, 3 runs (8 atoms): from 6 s (32 k-points, bands at 3 k-points) to 11 s (32 k-points, bands at 39 k-points) on 4 vCPUs (AMD EPYC), summing to 27 s.", "Our DFT code, HSE06 single point (8 atoms, 32 k-points): 25 s on 16 vCPUs (AMD EPYC).", "Our DFT code, r²SCAN DFPT Γ-point phonons, permittivity and Born charges with their ground state (8 atoms, 75 k-points, further k-points of its own for the field's response): 50 s on 16 vCPUs (AMD EPYC).", "pydefect, finite-size charge corrections, 15 runs: 2 to 3 s each on 4 vCPUs, summing to 31 s.", "Its runs, timed or not, include those on the perfect crystal, and any on an element, but not those behind its hull of competing phases."]}}